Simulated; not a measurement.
{"material": "amorphous Ta₀.₆Si₀.₄O₂.₃ on Si", "family": "amorphous insulators on silicon, germanium and other cubic channels", "design": {"channel": "Si", "host": "Ta", "guest": "Si", "share": 0.4, "nitrogen": 0}, "what": "one periodic stack of amorphous Ta₀.₆Si₀.₄O₂.₃ and Si(001), with two interfaces", "formula": "Ta20O92Si101", "method": "A stack is periodic, with two abrupt interfaces on Si(001), and has no native oxide, interlayer, hydrogen or fixed charge. The insulator has just enough extra anions to take the electrons of the faces' cut bonds. The insulator was melted and quenched between the faces by the learned potential PET-MAD, with every mass set to 25 u, under restraints that keep the channel whole, its back bonds free of anions, the anions apart and the film unpolarised. Then r²SCAN relaxed it for up to about eight steps at one k-point, with the channel's inner planes held, and lined up the two sides by the potentials at their atoms. The insulator's edges are medians over 6 cells of the glass alone, which PET-MAD quenched and r²SCAN relaxed. They are from PBE0 with 1/ε∞ of exact exchange, in one snapshot of PET-MAD's zero-point and 300 K vibrations. The channel's edges are HSE06's at r²SCAN's lattice, with the valence edge raised as spin–orbit coupling raises r²SCAN's. The code is our DFT code, but for the channel's lattice and spin–orbit shift and the glass's ε∞, which are VASP's.", "check_against_measurements": {"summary": "This method failed its check, against internal photoemission from one group on 12 channels and photoemission from seven groups on silicon. Between channels, a change in the insulator's conduction edge over the channel's valence edge was 0.68 eV off (root mean square), where 0.5 was allowed and predicting no change gives 0.70. A change of insulator was 0.69 eV off for electrons, against 0.64, and 0.87 for holes, against 0.92. Without silica, both were about twice as far off as predicting no change. Against internal photoemission, the conduction edges of insulators other than silica lay 0.5 eV too low on silicon, on average, and 0.5 eV too high on germanium. Barriers for holes were 0.7 eV too high on average, and Al₂O₃'s and HfO₂'s on silicon 0.9 to 2.3 eV too high. Nine of the alloy channels weren't compared, SiGe among them. The channel's gap, which the barrier for electrons subtracts, is unchecked, as are the density, the permittivity and the bonds.", "properties": {}}, "caveats": ["The potential feels no long-range field, and it sets where the ions near the interface end up, and so the interface's dipole. Melting eight pairs again in r²SCAN moved their mean barriers by up to 0.7 eV, and the standard errors leave that out.", "A stack has a gap if r²SCAN gives it over 0.3 eV at its one k-point. The others are averaged in, and the mean is unsound if they are the majority.", "By our own rule, a cell is partly crystallised if its cations' strongest Bragg peak is over half a perfect crystal's. Glassy ones have 0.15 to 0.4 of it, and some lie between.", "The hybrid's gaps of these glasses can miss those of real films by about 2 eV either way. Silica's is 9.9 eV against a measured 8.9 (Afanas'ev and Stesmans, 2000)."], "against_photoemission": "This very pair wasn't compared. In the check's Ta₂O₅ on Si, the barrier for holes is 0.53 eV above one group's measured value. This design may miss by another amount.", "this_stack": {"electron_barrier_ev": 0.663, "hole_barrier_ev": 4.599, "r2scan_gap_at_one_k_point_ev": 0.606}, "mean_of_all_stacks": {"electron_barrier_ev": 0.923, "hole_barrier_ev": 4.34, "percent_with_a_gap": 60.0}, "partly_crystallised": false, "strongest_bragg_peak_of_the_cations": 0.208, "mean_atom_of_the_channel_faces": {"bonds_to_insulator_anions": 2.125, "bonds_to_insulator_cations": 0.0, "bonds_along_the_face": 0.0, "share_with_under_four_bonds": 0.0}, "largest_force_left_ev_angstrom": 0.146, "quench_ps": 13.8, "structure_from_learned_potential": {"lattice_angstrom": [[10.88, 0.0, 0.0], [0.0, 10.88, 0.0], [0.0, 0.0, 31.078]], "sites_fractional": [["Si", 0.9785, 0.0459, 0.4412], ["Si", 0.2089, 0.2288, 0.4409], ["Si", 0.9704, 0.4843, 0.4355], ["Si", 0.272, 0.7965, 0.4399], ["Si", 0.495, 0.9781, 0.4316], ["Si", 0.7598, 0.2868, 0.4364], ["Si", 0.5087, 0.5489, 0.4586], ["Si", 0.7361, 0.7152, 0.4356], ["Si", 0.1196, 0.3752, 0.3952], ["Si", 0.3685, 0.1274, 0.3974], ["Si", 0.1102, 0.8908, 0.3998], ["Si", 0.3726, 0.6281, 0.4012], ["Si", 0.606, 0.3899, 0.3976], ["Si", 0.8618, 0.1432, 0.3897], ["Si", 0.6268, 0.8598, 0.391], ["Si", 0.8727, 0.6206, 0.3889], ["Si", 0.0006, 0.2539, 0.3485], ["Si", 0.2452, 0.0013, 0.3521], ["Si", 0.003, 0.7547, 0.3516], ["Si", 0.2512, 0.5021, 0.3536], ["Si", 0.4977, 0.2517, 0.3526], ["Si", 0.7482, 0.9977, 0.3501], ["Si", 0.4944, 0.7408, 0.3501], ["Si", 0.7415, 0.4933, 0.3496], ["Si", 0.125, 0.125, 0.3063], ["Si", 0.375, 0.375, 0.3063], ["Si", 0.125, 0.625, 0.3063], ["Si", 0.375, 0.875, 0.3063], ["Si", 0.625, 0.125, 0.3063], ["Si", 0.875, 0.375, 0.3063], ["Si", 0.625, 0.625, 0.3063], ["Si", 0.875, 0.875, 0.3063], ["Si", 0.0, 0.0, 0.2626], ["Si", 0.25, 0.25, 0.2626], ["Si", 0.0, 0.5, 0.2626], ["Si", 0.25, 0.75, 0.2626], ["Si", 0.5, 0.0, 0.2626], ["Si", 0.75, 0.25, 0.2626], ["Si", 0.5, 0.5, 0.2626], ["Si", 0.75, 0.75, 0.2626], ["Si", 0.125, 0.375, 0.2188], ["Si", 0.375, 0.125, 0.2188], ["Si", 0.125, 0.875, 0.2188], ["Si", 0.375, 0.625, 0.2188], ["Si", 0.625, 0.375, 0.2188], ["Si", 0.875, 0.125, 0.2188], ["Si", 0.625, 0.875, 0.2188], ["Si", 0.875, 0.625, 0.2188], ["Si", 0.0, 0.25, 0.175], ["Si", 0.25, 0.0, 0.175], ["Si", 0.0, 0.75, 0.175], ["Si", 0.25, 0.5, 0.175], ["Si", 0.5, 0.25, 0.175], ["Si", 0.75, 0.0, 0.175], ["Si", 0.5, 0.75, 0.175], ["Si", 0.75, 0.5, 0.175], ["Si", 0.125, 0.125, 0.1313], ["Si", 0.375, 0.375, 0.1313], ["Si", 0.125, 0.625, 0.1313], ["Si", 0.375, 0.875, 0.1313], ["Si", 0.625, 0.125, 0.1313], ["Si", 0.875, 0.375, 0.1313], ["Si", 0.625, 0.625, 0.1313], ["Si", 0.875, 0.875, 0.1313], ["Si", 0.9967, 0.0061, 0.0868], ["Si", 0.2459, 0.2512, 0.0857], ["Si", 0.0025, 0.4997, 0.0852], ["Si", 0.2389, 0.7595, 0.0887], ["Si", 0.4977, 0.0063, 0.0882], ["Si", 0.7424, 0.2542, 0.0873], ["Si", 0.4991, 0.5042, 0.0879], ["Si", 0.7512, 0.7441, 0.089], ["Si", 0.1237, 0.3741, 0.038], ["Si", 0.3769, 0.1313, 0.0423], ["Si", 0.1179, 0.882, 0.0418], ["Si", 0.3674, 0.6359, 0.0489], ["Si", 0.6153, 0.3751, 0.0428], ["Si", 0.8638, 0.1266, 0.0439], ["Si", 0.6213, 0.8699, 0.0497], ["Si", 0.8727, 0.6247, 0.0422], ["Si", 0.961, 0.27, 0.9986], ["Si", 0.2683, 0.9852, 0.0], ["Si", 0.9713, 0.7751, 0.9991], ["Si", 0.2742, 0.501, 0.0022], ["Si", 0.4551, 0.288, 0.9935], ["Si", 0.757, 0.9705, 0.0054], ["Si", 0.4718, 0.7777, 0.0063], ["Si", 0.7595, 0.4822, 0.9996], ["O", 0.4413, 0.9873, 0.8274], ["Ta", 0.6104, 0.1176, 0.9214], ["O", 0.5537, 0.2134, 0.6698], ["O", 0.6752, 0.8556, 0.7039], ["Si", 0.8617, 0.747, 0.858], ["O", 0.7523, 0.0986, 0.8163], ["O", 0.2779, 0.7713, 0.5672], ["O", 0.6614, 0.8922, 0.7832], ["O", 0.0399, 0.7911, 0.5439], ["O", 0.6028, 0.0186, 0.4656], ["O", 0.924, 0.4343, 0.7511], ["O", 0.2619, 0.8235, 0.8255], ["O", 0.5036, 0.6239, 0.5995], ["Si", 0.0357, 0.3765, 0.8728], ["Si", 0.28, 0.7633, 0.7782], ["O", 0.0226, 0.2176, 0.7673], ["Ta", 0.3572, 0.3745, 0.529], ["O", 0.3783, 0.2076, 0.8745], ["Ta", 0.6334, 0.6649, 0.9168], ["O", 0.9934, 0.1966, 0.9534], ["O", 0.3077, 0.3943, 0.6728], ["Ta", 0.1057, 0.9131, 0.8644], ["O", 0.4637, 0.6547, 0.4954], ["O", 0.2241, 0.5652, 0.9574], ["O", 0.3128, 0.5273, 0.5452], ["O", 0.2443, 0.2393, 0.5565], ["O", 0.0101, 0.7508, 0.87], ["Ta", 0.0596, 0.0504, 0.7573], ["O", 0.0955, 0.1348, 0.4571], ["O", 0.7083, 0.2393, 0.7488], ["Si", 0.7861, 0.9649, 0.7968], ["Si", 0.9259, 0.1535, 0.9087], ["Si", 0.059, 0.9486, 0.6518], ["O", 0.7758, 0.7516, 0.9018], ["O", 0.6489, 0.6026, 0.4529], ["O", 0.8895, 0.9906, 0.7602], ["O", 0.0215, 0.5049, 0.8988], ["O", 0.4168, 0.8073, 0.7609], ["O", 0.0062, 0.5617, 0.4798], ["Ta", 0.716, 0.2252, 0.6904], ["Ta", 0.3009, 0.4777, 0.8188], ["Si", 0.5669, 0.9767, 0.5665], ["O", 0.8233, 0.6268, 0.8307], ["O", 0.5276, 0.8373, 0.5529], ["O", 0.4751, 0.0059, 0.9111], ["Ta", 0.654, 0.2428, 0.8109], ["O", 0.2318, 0.0774, 0.7739], ["Si", 0.7243, 0.0679, 0.4909], ["O", 0.1693, 0.7999, 0.7444], ["O", 0.4389, 0.0539, 0.5648], ["O", 0.5076, 0.7681, 0.8804], ["O", 0.6593, 0.0125, 0.9686], ["O", 0.8403, 0.8771, 0.8348], ["O", 0.4055, 0.4318, 0.9915], ["O", 0.5272, 0.672, 0.6981], ["O", 0.1621, 0.4146, 0.7432], ["O", 0.8647, 0.0187, 0.4777], ["O", 0.2775, 0.6152, 0.7814], ["O", 0.0664, 0.0258, 0.698], ["O", 0.7138, 0.4092, 0.8119], ["Ta", 0.608, 0.6085, 0.6509], ["O", 0.8147, 0.7598, 0.4788], ["O", 0.7608, 0.5724, 0.6816], ["O", 0.2214, 0.6103, 0.6938], ["O", 0.7743, 0.0738, 0.6782], ["O", 0.4599, 0.4696, 0.8206], ["O", 0.4852, 0.4266, 0.4904], ["Ta", 0.3461, 0.1454, 0.8154], ["O", 0.8689, 0.3824, 0.4511], ["Ta", 0.4333, 0.3112, 0.6407], ["Si", 0.1803, 0.8334, 0.5333], ["O", 0.6219, 0.9782, 0.6156], ["O", 0.7262, 0.2149, 0.4817], ["O", 0.1508, 0.3001, 0.8937], ["O", 0.6172, 0.2192, 0.8696], ["O", 0.0571, 0.4102, 0.8215], ["O", 0.3327, 0.2482, 0.9602], ["Ta", 0.1368, 0.6388, 0.9127], ["Ta", 0.9284, 0.6796, 0.5158], ["O", 0.3381, 0.1673, 0.633], ["O", 0.3697, 0.877, 0.9891], ["O", 0.2177, 0.0385, 0.9539], ["O", 0.8639, 0.8766, 0.9864], ["O", 0.4946, 0.2051, 0.7909], ["O", 0.2105, 0.769, 0.4871], ["Ta", 0.3925, 0.8896, 0.8731], ["O", 0.5597, 0.244, 0.957], ["O", 0.2679, 0.3098, 0.4798], ["O", 0.7069, 0.5495, 0.9553], ["O", 0.0613, 0.4448, 0.6679], ["O", 0.9161, 0.9162, 0.6397], ["O", 0.1242, 0.8172, 0.6623], ["O", 0.8624, 0.3782, 0.9851], ["O", 0.9899, 0.6547, 0.7072], ["Ta", 0.4265, 0.6934, 0.5521], ["O", 0.0071, 0.0331, 0.8927], ["O", 0.2405, 0.0344, 0.8675], ["O", 0.9276, 0.2735, 0.8764], ["O", 0.626, 0.5595, 0.8694], ["O", 0.1356, 0.0257, 0.6169], ["O", 0.6312, 0.6356, 0.7825], ["Si", 0.6919, 0.5535, 0.8219], ["O", 0.2046, 0.9786, 0.5365], ["Ta", 0.9095, 0.4959, 0.6948], ["Ta", 0.2558, 0.1757, 0.9151], ["Si", 0.1232, 0.7209, 0.7015], ["O", 0.3868, 0.89, 0.4525], ["O", 0.2441, 0.5588, 0.8697], ["Si", 0.0445, 0.3652, 0.7714], ["O", 0.5602, 0.4423, 0.6525], ["O", 0.2246, 0.8087, 0.9019], ["O", 0.064, 0.9507, 0.8096], ["O", 0.832, 0.3426, 0.673], ["O", 0.7873, 0.1119, 0.9134], ["O", 0.6854, 0.0321, 0.54], ["O", 0.4513, 0.339, 0.5812], ["Si", 0.1915, 0.4642, 0.6934], ["Ta", 0.5814, 0.7714, 0.7482], ["O", 0.032, 0.717, 0.9554], ["Ta", 0.7425, 0.904, 0.6507], ["Ta", 0.2701, 0.0903, 0.5809], ["O", 0.2691, 0.3034, 0.8091], ["O", 0.8454, 0.6025, 0.555], ["O", 0.7069, 0.7473, 0.6283], ["O", 0.5331, 0.7204, 0.9628]]}, "structure_after_r2scan": {"lattice_angstrom": [[10.88, 0.0, 0.0], [0.0, 10.88, 0.0], [0.0, 0.0, 31.078]], "sites_fractional": [["Si", 0.9874, 0.041, 0.4382], ["Si", 0.2129, 0.2266, 0.4394], ["Si", 0.9721, 0.4796, 0.4346], ["Si", 0.2772, 0.7913, 0.4378], ["Si", 0.4966, 0.9745, 0.4301], ["Si", 0.7661, 0.2781, 0.4349], ["Si", 0.5207, 0.5301, 0.451], ["Si", 0.7427, 0.7142, 0.4351], ["Si", 0.123, 0.3743, 0.3948], ["Si", 0.3712, 0.1258, 0.397], ["Si", 0.1146, 0.8872, 0.3993], ["Si", 0.3754, 0.6265, 0.4007], ["Si", 0.6111, 0.3849, 0.3979], ["Si", 0.8673, 0.1391, 0.3884], ["Si", 0.6306, 0.858, 0.3907], ["Si", 0.8775, 0.6196, 0.3886], ["Si", 0.0022, 0.255, 0.3477], ["Si", 0.2465, 0.0012, 0.3517], ["Si", 0.0046, 0.7546, 0.3509], ["Si", 0.2527, 0.5023, 0.3528], ["Si", 0.4983, 0.2515, 0.3522], ["Si", 0.7489, 0.9971, 0.3495], ["Si", 0.496, 0.7406, 0.3498], ["Si", 0.743, 0.4937, 0.3495], ["Si", 0.125, 0.125, 0.3063], ["Si", 0.375, 0.375, 0.3063], ["Si", 0.125, 0.625, 0.3063], ["Si", 0.375, 0.875, 0.3063], ["Si", 0.625, 0.125, 0.3063], ["Si", 0.875, 0.375, 0.3063], ["Si", 0.625, 0.625, 0.3063], ["Si", 0.875, 0.875, 0.3063], ["Si", 0.0, 0.0, 0.2626], ["Si", 0.25, 0.25, 0.2626], ["Si", 0.0, 0.5, 0.2626], ["Si", 0.25, 0.75, 0.2626], ["Si", 0.5, 0.0, 0.2626], ["Si", 0.75, 0.25, 0.2626], ["Si", 0.5, 0.5, 0.2626], ["Si", 0.75, 0.75, 0.2626], ["Si", 0.125, 0.375, 0.2188], ["Si", 0.375, 0.125, 0.2188], ["Si", 0.125, 0.875, 0.2188], ["Si", 0.375, 0.625, 0.2188], ["Si", 0.625, 0.375, 0.2188], ["Si", 0.875, 0.125, 0.2188], ["Si", 0.625, 0.875, 0.2188], ["Si", 0.875, 0.625, 0.2188], ["Si", 0.0, 0.25, 0.175], ["Si", 0.25, 0.0, 0.175], ["Si", 0.0, 0.75, 0.175], ["Si", 0.25, 0.5, 0.175], ["Si", 0.5, 0.25, 0.175], ["Si", 0.75, 0.0, 0.175], ["Si", 0.5, 0.75, 0.175], ["Si", 0.75, 0.5, 0.175], ["Si", 0.125, 0.125, 0.1313], ["Si", 0.375, 0.375, 0.1313], ["Si", 0.125, 0.625, 0.1313], ["Si", 0.375, 0.875, 0.1313], ["Si", 0.625, 0.125, 0.1313], ["Si", 0.875, 0.375, 0.1313], ["Si", 0.625, 0.625, 0.1313], ["Si", 0.875, 0.875, 0.1313], ["Si", 1.0, 0.0028, 0.0865], ["Si", 0.2491, 0.2484, 0.0856], ["Si", 0.0042, 0.4989, 0.0856], ["Si", 0.2443, 0.7549, 0.0883], ["Si", 0.4998, 0.0043, 0.0877], ["Si", 0.7466, 0.2505, 0.0867], ["Si", 0.5032, 0.4998, 0.0876], ["Si", 0.7529, 0.7433, 0.0886], ["Si", 0.1286, 0.3743, 0.0387], ["Si", 0.3778, 0.1272, 0.0409], ["Si", 0.123, 0.8775, 0.0417], ["Si", 0.3756, 0.6333, 0.0479], ["Si", 0.619, 0.3703, 0.0415], ["Si", 0.871, 0.1246, 0.0424], ["Si", 0.6264, 0.8711, 0.0484], ["Si", 0.8768, 0.6234, 0.0419], ["Si", 0.9704, 0.2714, 0.9988], ["Si", 0.272, 0.9782, 0.999], ["Si", 0.9804, 0.7696, 0.9987], ["Si", 0.2819, 0.4951, 0.0023], ["Si", 0.4654, 0.2789, 0.9938], ["Si", 0.7676, 0.9668, 0.0038], ["Si", 0.4796, 0.7756, 0.005], ["Si", 0.7667, 0.4781, 0.0008], ["O", 0.4652, 0.9825, 0.8249], ["Ta", 0.6215, 0.1102, 0.9196], ["O", 0.5653, 0.1749, 0.6656], ["O", 0.6928, 0.8511, 0.7015], ["Si", 0.8762, 0.747, 0.8591], ["O", 0.7641, 0.0893, 0.8047], ["O", 0.3025, 0.7455, 0.5635], ["O", 0.6997, 0.8576, 0.7811], ["O", 0.0577, 0.7657, 0.5451], ["O", 0.6032, 0.0177, 0.4644], ["O", 0.9557, 0.4156, 0.7431], ["O", 0.3218, 0.794, 0.8197], ["O", 0.5465, 0.5841, 0.5969], ["Si", 0.0532, 0.3759, 0.8681], ["Si", 0.3249, 0.7296, 0.7736], ["O", 0.0509, 0.2043, 0.7667], ["Ta", 0.3791, 0.354, 0.5259], ["O", 0.3891, 0.193, 0.8737], ["Ta", 0.6474, 0.6584, 0.917], ["O", 0.0107, 0.2079, 0.9518], ["O", 0.3609, 0.3805, 0.6728], ["Ta", 0.1113, 0.9156, 0.8679], ["O", 0.4732, 0.6343, 0.4943], ["O", 0.2335, 0.5582, 0.9565], ["O", 0.3385, 0.5026, 0.5481], ["O", 0.2713, 0.2099, 0.5506], ["O", 0.0237, 0.7498, 0.8715], ["Ta", 0.0881, 0.0373, 0.7579], ["O", 0.1002, 0.1326, 0.4561], ["O", 0.7119, 0.2575, 0.7415], ["Si", 0.8095, 0.9506, 0.7942], ["Si", 0.9375, 0.1664, 0.9082], ["Si", 0.0893, 0.93, 0.6533], ["O", 0.789, 0.7479, 0.9019], ["O", 0.6554, 0.6016, 0.4514], ["O", 0.9208, 0.9702, 0.76], ["O", 0.037, 0.5039, 0.8942], ["O", 0.4525, 0.7733, 0.7488], ["O", 0.0058, 0.5525, 0.4803], ["Ta", 0.7252, 0.2379, 0.6834], ["Ta", 0.3329, 0.4599, 0.8232], ["Si", 0.5888, 0.9491, 0.5644], ["O", 0.8457, 0.6291, 0.8293], ["O", 0.5546, 0.8073, 0.5536], ["O", 0.4945, 0.9932, 0.9071], ["Ta", 0.6723, 0.2379, 0.8065], ["O", 0.257, 0.0658, 0.7745], ["Si", 0.7318, 0.0582, 0.4876], ["O", 0.2064, 0.7645, 0.7437], ["O", 0.4572, 0.0212, 0.5647], ["O", 0.5242, 0.7552, 0.8791], ["O", 0.6734, 0.0038, 0.965], ["O", 0.8631, 0.8832, 0.8379], ["O", 0.407, 0.4201, 0.9896], ["O", 0.6146, 0.626, 0.6944], ["O", 0.1921, 0.3943, 0.7376], ["O", 0.8722, 0.0102, 0.4739], ["O", 0.3295, 0.5813, 0.7791], ["O", 0.1038, 0.0062, 0.6995], ["O", 0.7472, 0.3984, 0.8132], ["Ta", 0.6728, 0.5787, 0.6402], ["O", 0.8219, 0.7544, 0.4791], ["O", 0.8418, 0.5391, 0.6509], ["O", 0.2637, 0.5914, 0.6892], ["O", 0.7812, 0.0764, 0.6742], ["O", 0.4896, 0.4344, 0.8297], ["O", 0.4992, 0.4113, 0.487], ["Ta", 0.3732, 0.136, 0.8143], ["O", 0.8712, 0.3774, 0.4497], ["Ta", 0.4637, 0.2828, 0.6361], ["Si", 0.1969, 0.8068, 0.532], ["O", 0.6481, 0.9628, 0.6124], ["O", 0.7336, 0.2062, 0.4807], ["O", 0.1679, 0.2977, 0.8879], ["O", 0.6333, 0.2002, 0.8637], ["O", 0.078, 0.4062, 0.8167], ["O", 0.3406, 0.2374, 0.9569], ["Ta", 0.1505, 0.6335, 0.9117], ["Ta", 0.9315, 0.67, 0.5167], ["O", 0.3507, 0.1573, 0.6291], ["O", 0.3753, 0.8723, 0.9871], ["O", 0.221, 0.0272, 0.9516], ["O", 0.8738, 0.8718, 0.9847], ["O", 0.5129, 0.1993, 0.7859], ["O", 0.2173, 0.751, 0.4843], ["Ta", 0.4091, 0.8753, 0.8685], ["O", 0.5647, 0.235, 0.9543], ["O", 0.2726, 0.3086, 0.4784], ["O", 0.7161, 0.5436, 0.9558], ["O", 0.117, 0.4192, 0.6591], ["O", 0.9437, 0.9059, 0.6442], ["O", 0.1557, 0.7985, 0.662], ["O", 0.8688, 0.3755, 0.9844], ["O", 0.0306, 0.6237, 0.7032], ["Ta", 0.4511, 0.662, 0.5511], ["O", 0.0231, 0.05, 0.8903], ["O", 0.259, 0.0166, 0.8664], ["O", 0.9399, 0.2796, 0.8733], ["O", 0.6547, 0.553, 0.8693], ["O", 0.1604, 0.0046, 0.6167], ["O", 0.6533, 0.6099, 0.782], ["Si", 0.721, 0.5423, 0.8227], ["O", 0.2194, 0.9531, 0.5354], ["Ta", 0.9629, 0.4615, 0.6833], ["Ta", 0.2602, 0.1667, 0.9137], ["Si", 0.1595, 0.6956, 0.6993], ["O", 0.3895, 0.8866, 0.452], ["O", 0.2642, 0.5537, 0.8697], ["Si", 0.0728, 0.3539, 0.7671], ["O", 0.6381, 0.39, 0.6514], ["O", 0.2366, 0.8009, 0.8967], ["O", 0.0965, 0.9311, 0.8104], ["O", 0.8803, 0.3109, 0.6696], ["O", 0.8015, 0.1209, 0.9137], ["O", 0.6996, 0.0098, 0.536], ["O", 0.4824, 0.3105, 0.5764], ["Si", 0.2376, 0.4445, 0.6901], ["Ta", 0.6191, 0.7415, 0.7432], ["O", 0.0452, 0.7134, 0.9547], ["Ta", 0.7675, 0.9069, 0.6512], ["Ta", 0.2905, 0.0647, 0.5778], ["O", 0.2901, 0.2949, 0.8069], ["O", 0.8431, 0.5961, 0.5556], ["O", 0.7336, 0.7403, 0.6296], ["O", 0.5447, 0.7192, 0.9618]]}, "definitions": "The barrier for holes is the channel's valence edge less the insulator's, and that for electrons is the insulator's conduction edge less the channel's. By our own rule, the glass's valence edge passes over one filled level for every 20 anions, which in oxides usually puts it 0.2 to 0.7 eV under the highest, and with nitrogen can put it further. Its conduction edge passes over up to as many empty levels that are spread over fewer than ten atoms.", "run_times": ["r²SCAN and HSE06 on the channel's crystal in our DFT code (8 atoms): 26 s on 16 vCPUs (Intel Xeon).", "melt, quench and vibrations of the glass with PET-MAD, 6 runs (99 atoms): 1,942 to 2,043 s each on 4 vCPUs (AMD EPYC).", "r²SCAN relaxation of the glass in our DFT code, 6 runs (99 atoms): 217 to 488 s each on 16 vCPUs (AMD EPYC, Intel Xeon).", "levels of the glass in our DFT code, once with HSE06 and twice with dielectric-dependent PBE0, 6 runs (99 atoms): 219 to 528 s each on 16 vCPUs (AMD EPYC, Intel Xeon).", "melt and quench of the insulator on the channel with PET-MAD, 10 runs (213 atoms): 507 to 1,088 s each on 16 vCPUs (AMD EPYC, Intel Xeon).", "r²SCAN relaxation of the stack in our DFT code, 10 runs (213 atoms): 96 to 219 s each on 16 vCPUs (AMD EPYC, Intel Xeon)."]}